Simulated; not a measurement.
{"material": "amorphous Be₀.₉Zr₀.₁O₁.₁ on GaN", "family": "amorphous insulators on GaN and silicon carbide", "design": {"channel": "GaN", "host": "Be", "guest": "Zr", "share": 0.1, "nitrogen": 0}, "what": "one periodic stack of amorphous Be₀.₉Zr₀.₁O₁.₁ and GaN(0001), with two interfaces", "formula": "Be63Ga120Zr7H18N120O86", "method": "Quenched from the melt with the learned potential PET-MAD, and partly relaxed in r²SCAN with the channel's inner planes held. The barriers use this stack's line-up, HSE06 edges for the channel, and dielectric-dependent PBE0 edges for the vibrating glass. The channel is two mirrored halves, whose backs are capped with hydrogen and face each other across a gap.", "check_against_measurements": {"summary": "Barriers for holes were compared with 18 photoemission values from three groups, mostly of simple oxides on GaN. A change of insulator within one group's values was 0.63 eV off, against 1.03 eV for predicting no change, but among the metal oxides alone it was hardly better than predicting no change. Barriers for electrons failed the same check (1.6 eV off, no better than no change), and oxynitrides, the interface's own dipole and the other properties are unchecked.", "properties": {"barrier for holes": {"bar": "missed, with an error in a change of 0.63 eV, where 0.5 was allowed and predicting no change gives 1.03", "least_change_taken_as_resolved": "0.65 eV"}}, "failed": {"barrier for electrons": "an error in a change of 1.63 eV, against a bar of 0.50 and 1.60 for predicting no change"}}, "known_limit": "Against 12 measured cases on GaN and SiC, ten of this method's conduction edges were within about 0.8 eV, as often high as low. MgO's was about 3 eV too low, and that of an oxide of Al and Ti 1.5 eV too high. So a change in the barrier for electrons between insulators was no better than predicting none.", "caveats": ["By our own rule, a cell is partly crystallised if its cations' strongest Bragg peak is over half a perfect crystal's. Glassy ones have 0.15 to 0.4 of it, and some lie between.", "The hybrid's gaps of these glasses can miss those of real films by about 2 eV either way. Silica's is 9.9 eV against a measured 8.9 (Afanas'ev and Stesmans, 2000), and MgO's barriers on GaN are 2.3 eV for holes and 0.1 for electrons, against a measured 1.2 and 2.8 (Supardan and colleagues, 2019)."], "quench_ps": 14.4, "partly_crystallised": false, "strongest_bragg_peak_of_the_cations": 0.122, "barriers_ev": {"electrons": 2.093, "holes": 2.362}, "r2scan_gap_at_one_k_point_ev": 2.289, "largest_force_left_ev_angstrom": 0.094, "structure_from_learned_potential": {"lattice_angstrom": [[9.567, 5.524, 0.0], [-9.567, 5.524, 0.0], [0.0, 0.0, 44.563]], "sites_fractional": [["Ga", 0.0062, 0.5157, 0.6353], ["Ga", 0.17, 0.8395, 0.6288], ["Ga", 0.0019, 0.9983, 0.6277], ["Ga", 0.1691, 0.3321, 0.6307], ["Ga", 0.3365, 0.6731, 0.6317], ["Ga", 0.3412, 0.168, 0.6302], ["Ga", 0.5003, 0.4981, 0.6293], ["Ga", 0.6651, 0.8341, 0.6281], ["Ga", 0.4995, 0.0009, 0.6272], ["Ga", 0.673, 0.3348, 0.6282], ["Ga", 0.8375, 0.6653, 0.6339], ["Ga", 0.8375, 0.1685, 0.6284], ["N", 0.1701, 0.6717, 0.6163], ["N", 0.335, 0.0029, 0.6135], ["N", 0.1716, 0.1664, 0.6158], ["N", 0.3328, 0.5022, 0.617], ["N", 0.4992, 0.8335, 0.6142], ["N", 0.5037, 0.3345, 0.6148], ["N", 0.6676, 0.6664, 0.6161], ["N", 0.8354, 0.9997, 0.6144], ["N", 0.6699, 0.1649, 0.6144], ["N", 0.8365, 0.5017, 0.6157], ["N", 0.9976, 0.8304, 0.6155], ["N", 0.004, 0.3385, 0.6168], ["Ga", 0.1665, 0.6663, 0.5724], ["Ga", 0.3331, 0.0004, 0.5707], ["Ga", 0.1678, 0.167, 0.5716], ["Ga", 0.333, 0.5006, 0.5722], ["Ga", 0.4992, 0.8327, 0.571], ["Ga", 0.5004, 0.3332, 0.5713], ["Ga", 0.6676, 0.6664, 0.5721], ["Ga", 0.8334, 0.0001, 0.5709], ["Ga", 0.6673, 0.1665, 0.5709], ["Ga", 0.8349, 0.501, 0.5721], ["Ga", 0.9987, 0.8317, 0.5717], ["Ga", 0.0009, 0.3353, 0.5726], ["N", 0.0, 0.5, 0.557], ["N", 0.1667, 0.8333, 0.557], ["N", 0.0, 0.0, 0.557], ["N", 0.1667, 0.3333, 0.557], ["N", 0.3333, 0.6667, 0.557], ["N", 0.3333, 0.1667, 0.557], ["N", 0.5, 0.5, 0.557], ["N", 0.6667, 0.8333, 0.557], ["N", 0.5, 0.0, 0.557], ["N", 0.6667, 0.3333, 0.557], ["N", 0.8333, 0.6667, 0.557], ["N", 0.8333, 0.1667, 0.557], ["Ga", 0.0, 0.5, 0.513], ["Ga", 0.1667, 0.8333, 0.513], ["Ga", 0.0, 0.0, 0.513], ["Ga", 0.1667, 0.3333, 0.513], ["Ga", 0.3333, 0.6667, 0.513], ["Ga", 0.3333, 0.1667, 0.513], ["Ga", 0.5, 0.5, 0.513], ["Ga", 0.6667, 0.8333, 0.513], ["Ga", 0.5, 0.0, 0.513], ["Ga", 0.6667, 0.3333, 0.513], ["Ga", 0.8333, 0.6667, 0.513], ["Ga", 0.8333, 0.1667, 0.513], ["N", 0.1667, 0.6667, 0.4987], ["N", 0.3333, 1.0, 0.4987], ["N", 0.1667, 0.1667, 0.4987], ["N", 0.3333, 0.5, 0.4987], ["N", 0.5, 0.8333, 0.4987], ["N", 0.5, 0.3333, 0.4987], ["N", 0.6667, 0.6667, 0.4987], ["N", 0.8333, 1.0, 0.4987], ["N", 0.6667, 0.1667, 0.4987], ["N", 0.8333, 0.5, 0.4987], ["N", 0.0, 0.8333, 0.4987], ["N", 1.0, 0.3333, 0.4987], ["Ga", 0.1667, 0.6667, 0.4548], ["Ga", 0.3333, 1.0, 0.4548], ["Ga", 0.1667, 0.1667, 0.4548], ["Ga", 0.3333, 0.5, 0.4548], ["Ga", 0.5, 0.8333, 0.4548], ["Ga", 0.5, 0.3333, 0.4548], ["Ga", 0.6667, 0.6667, 0.4548], ["Ga", 0.8333, 1.0, 0.4548], ["Ga", 0.6667, 0.1667, 0.4548], ["Ga", 0.8333, 0.5, 0.4548], ["Ga", 0.0, 0.8333, 0.4548], ["Ga", 1.0, 0.3333, 0.4548], ["N", 0.0, 0.5, 0.4404], ["N", 0.1667, 0.8333, 0.4404], ["N", 0.0, 0.0, 0.4404], ["N", 0.1667, 0.3333, 0.4404], ["N", 0.3333, 0.6667, 0.4404], ["N", 0.3333, 0.1667, 0.4404], ["N", 0.5, 0.5, 0.4404], ["N", 0.6667, 0.8333, 0.4404], ["N", 0.5, 0.0, 0.4404], ["N", 0.6667, 0.3333, 0.4404], ["N", 0.8333, 0.6667, 0.4404], ["N", 0.8333, 0.1667, 0.4404], ["Ga", 0.0, 0.5, 0.3965], ["Ga", 0.1667, 0.8333, 0.3965], ["Ga", 0.0, 0.0, 0.3965], ["Ga", 0.1667, 0.3333, 0.3965], ["Ga", 0.3333, 0.6667, 0.3965], ["Ga", 0.3333, 0.1667, 0.3965], ["Ga", 0.5, 0.5, 0.3965], ["Ga", 0.6667, 0.8333, 0.3965], ["Ga", 0.5, 0.0, 0.3965], ["Ga", 0.6667, 0.3333, 0.3965], ["Ga", 0.8333, 0.6667, 0.3965], ["Ga", 0.8333, 0.1667, 0.3965], ["N", 0.1667, 0.6667, 0.3821], ["N", 0.3333, 1.0, 0.3821], ["N", 0.1667, 0.1667, 0.3821], ["N", 0.3333, 0.5, 0.3821], ["N", 0.5, 0.8333, 0.3821], ["N", 0.5, 0.3333, 0.3821], ["N", 0.6667, 0.6667, 0.3821], ["N", 0.8333, 1.0, 0.3821], ["N", 0.6667, 0.1667, 0.3821], ["N", 0.8333, 0.5, 0.3821], ["N", 0.0, 0.8333, 0.3821], ["N", 1.0, 0.3333, 0.3821], ["H", 0.3333, 1.0, 0.3592], ["H", 0.1667, 0.1667, 0.3592], ["H", 0.3333, 0.5, 0.3592], ["H", 0.5, 0.8333, 0.3592], ["H", 0.6667, 0.6667, 0.3592], ["H", 0.6667, 0.1667, 0.3592], ["H", 0.8333, 0.5, 0.3592], ["H", 0.0, 0.8333, 0.3592], ["H", 1.0, 0.3333, 0.3592], ["Ga", 0.997, 0.4939, 0.0028], ["Ga", 0.1632, 0.8318, 0.0011], ["Ga", 0.993, 0.9918, 0.9996], ["Ga", 0.1618, 0.3317, 0.9999], ["Ga", 0.3343, 0.6613, 0.0002], ["Ga", 0.3316, 0.1621, 0.0019], ["Ga", 0.4916, 0.4903, 0.0003], ["Ga", 0.6605, 0.8278, 0.9979], ["Ga", 0.4937, 0.993, 0.0018], ["Ga", 0.6619, 0.3338, 0.9999], ["Ga", 0.8343, 0.6642, 0.0026], ["Ga", 0.8266, 0.1568, 0.997], ["N", 0.1668, 0.6643, 0.0136], ["N", 0.3288, 0.9952, 0.0163], ["N", 0.1615, 0.1626, 0.0127], ["N", 0.3292, 0.4947, 0.0156], ["N", 0.4982, 0.8283, 0.015], ["N", 0.4968, 0.3297, 0.0161], ["N", 0.6618, 0.6605, 0.0125], ["N", 0.8272, 0.9941, 0.0141], ["N", 0.6635, 0.1649, 0.0122], ["N", 0.8303, 0.4952, 0.0156], ["N", 0.9977, 0.8304, 0.0161], ["N", 0.9915, 0.3232, 0.0143], ["Ga", 0.1677, 0.6672, 0.0581], ["Ga", 0.3329, 0.9995, 0.0591], ["Ga", 0.1658, 0.1661, 0.0576], ["Ga", 0.3329, 0.4994, 0.0586], ["Ga", 0.5004, 0.8326, 0.0584], ["Ga", 0.5, 0.3332, 0.0589], ["Ga", 0.6655, 0.6664, 0.0576], ["Ga", 0.8324, 0.9995, 0.0575], ["Ga", 0.6672, 0.167, 0.0573], ["Ga", 0.8325, 0.499, 0.0589], ["Ga", 0.0003, 0.8338, 0.059], ["Ga", 0.9986, 0.3308, 0.0581], ["N", 0.0, 0.5, 0.0726], ["N", 0.1667, 0.8333, 0.0726], ["N", 0.0, 0.0, 0.0726], ["N", 0.1667, 0.3333, 0.0726], ["N", 0.3333, 0.6667, 0.0726], ["N", 0.3333, 0.1667, 0.0726], ["N", 0.5, 0.5, 0.0726], ["N", 0.6667, 0.8333, 0.0726], ["N", 0.5, 0.0, 0.0726], ["N", 0.6667, 0.3333, 0.0726], ["N", 0.8333, 0.6667, 0.0726], ["N", 0.8333, 0.1667, 0.0726], ["Ga", 0.0, 0.5, 0.1166], ["Ga", 0.1667, 0.8333, 0.1166], ["Ga", 0.0, 0.0, 0.1166], ["Ga", 0.1667, 0.3333, 0.1166], ["Ga", 0.3333, 0.6667, 0.1166], ["Ga", 0.3333, 0.1667, 0.1166], ["Ga", 0.5, 0.5, 0.1166], ["Ga", 0.6667, 0.8333, 0.1166], ["Ga", 0.5, 0.0, 0.1166], ["Ga", 0.6667, 0.3333, 0.1166], ["Ga", 0.8333, 0.6667, 0.1166], ["Ga", 0.8333, 0.1667, 0.1166], ["N", 0.1667, 0.6667, 0.1309], ["N", 0.3333, 1.0, 0.1309], ["N", 0.1667, 0.1667, 0.1309], ["N", 0.3333, 0.5, 0.1309], ["N", 0.5, 0.8333, 0.1309], ["N", 0.5, 0.3333, 0.1309], ["N", 0.6667, 0.6667, 0.1309], ["N", 0.8333, 1.0, 0.1309], ["N", 0.6667, 0.1667, 0.1309], ["N", 0.8333, 0.5, 0.1309], ["N", 0.0, 0.8333, 0.1309], ["N", 1.0, 0.3333, 0.1309], ["Ga", 0.1667, 0.6667, 0.1748], ["Ga", 0.3333, 1.0, 0.1748], ["Ga", 0.1667, 0.1667, 0.1748], ["Ga", 0.3333, 0.5, 0.1748], ["Ga", 0.5, 0.8333, 0.1748], ["Ga", 0.5, 0.3333, 0.1748], ["Ga", 0.6667, 0.6667, 0.1748], ["Ga", 0.8333, 1.0, 0.1748], ["Ga", 0.6667, 0.1667, 0.1748], ["Ga", 0.8333, 0.5, 0.1748], ["Ga", 0.0, 0.8333, 0.1748], ["Ga", 1.0, 0.3333, 0.1748], ["N", 0.0, 0.5, 0.1892], ["N", 0.1667, 0.8333, 0.1892], ["N", 0.0, 0.0, 0.1892], ["N", 0.1667, 0.3333, 0.1892], ["N", 0.3333, 0.6667, 0.1892], ["N", 0.3333, 0.1667, 0.1892], ["N", 0.5, 0.5, 0.1892], ["N", 0.6667, 0.8333, 0.1892], ["N", 0.5, 0.0, 0.1892], ["N", 0.6667, 0.3333, 0.1892], ["N", 0.8333, 0.6667, 0.1892], ["N", 0.8333, 0.1667, 0.1892], ["Ga", 0.0, 0.5, 0.2331], ["Ga", 0.1667, 0.8333, 0.2331], ["Ga", 0.0, 0.0, 0.2331], ["Ga", 0.1667, 0.3333, 0.2331], ["Ga", 0.3333, 0.6667, 0.2331], ["Ga", 0.3333, 0.1667, 0.2331], ["Ga", 0.5, 0.5, 0.2331], ["Ga", 0.6667, 0.8333, 0.2331], ["Ga", 0.5, 0.0, 0.2331], ["Ga", 0.6667, 0.3333, 0.2331], ["Ga", 0.8333, 0.6667, 0.2331], ["Ga", 0.8333, 0.1667, 0.2331], ["N", 0.1667, 0.6667, 0.2475], ["N", 0.3333, 1.0, 0.2475], ["N", 0.1667, 0.1667, 0.2475], ["N", 0.3333, 0.5, 0.2475], ["N", 0.5, 0.8333, 0.2475], ["N", 0.5, 0.3333, 0.2475], ["N", 0.6667, 0.6667, 0.2475], ["N", 0.8333, 1.0, 0.2475], ["N", 0.6667, 0.1667, 0.2475], ["N", 0.8333, 0.5, 0.2475], ["N", 0.0, 0.8333, 0.2475], ["N", 1.0, 0.3333, 0.2475], ["H", 0.3333, 1.0, 0.2704], ["H", 0.1667, 0.1667, 0.2704], ["H", 0.3333, 0.5, 0.2704], ["H", 0.5, 0.8333, 0.2704], ["H", 0.6667, 0.6667, 0.2704], ["H", 0.6667, 0.1667, 0.2704], ["H", 0.8333, 0.5, 0.2704], ["H", 0.0, 0.8333, 0.2704], ["H", 1.0, 0.3333, 0.2704], ["Be", 0.8473, 0.6185, 0.6933], ["O", 0.8402, 0.2962, 0.7182], ["Be", 0.9612, 0.4856, 0.852], ["Be", 0.4719, 0.9403, 0.7918], ["O", 0.6597, 0.8459, 0.9567], ["Be", 0.9103, 0.55, 0.9471], ["Be", 0.9922, 0.8317, 0.9471], ["O", 0.756, 0.4914, 0.7141], ["Be", 0.7754, 0.1653, 0.9256], ["Be", 0.7497, 0.5594, 0.8457], ["O", 0.4473, 0.969, 0.8265], ["Be", 0.6654, 0.7131, 0.8408], ["O", 0.356, 0.3858, 0.7236], ["Be", 0.0746, 0.4315, 0.9446], ["Be", 0.6512, 0.8326, 0.7065], ["O", 0.2105, 0.7011, 0.9202], ["O", 0.983, 0.9912, 0.6702], ["O", 0.4508, 0.2385, 0.7577], ["Be", 0.1676, 0.8189, 0.9251], ["O", 0.5512, 0.086, 0.7689], ["O", 0.3231, 0.9984, 0.719], ["O", 0.0643, 0.7294, 0.8141], ["Zr", 0.6814, 0.1004, 0.7359], ["O", 0.9562, 0.6276, 0.667], ["O", 0.8485, 0.6795, 0.8679], ["Be", 0.442, 0.1306, 0.7339], ["Be", 0.0169, 0.2863, 0.8983], ["O", 0.6751, 0.7624, 0.7703], ["Zr", 0.0102, 0.3188, 0.6983], ["Be", 0.8235, 0.9988, 0.6784], ["O", 0.8219, 0.1231, 0.9556], ["O", 0.826, 0.4619, 0.8333], ["O", 0.1305, 0.2398, 0.8268], ["O", 0.4402, 0.1414, 0.8724], ["Be", 0.322, 0.0003, 0.6828], ["O", 0.8737, 0.6622, 0.9613], ["O", 0.3538, 0.4677, 0.9126], ["O", 0.4414, 0.9519, 0.9623], ["Be", 0.6573, 0.3304, 0.8369], ["O", 0.7305, 0.8712, 0.8512], ["Be", 0.9072, 0.6338, 0.8961], ["Be", 0.4842, 0.4543, 0.8535], ["O", 0.8067, 0.045, 0.7581], ["O", 0.5893, 0.516, 0.7584], ["O", 0.1842, 0.4993, 0.7221], ["O", 0.5193, 0.6053, 0.8542], ["Zr", 0.6608, 0.0112, 0.8392], ["Be", 0.888, 0.8428, 0.6922], ["Be", 0.4494, 0.6666, 0.8753], ["Be", 0.7183, 0.5003, 0.7472], ["O", 0.6557, 0.1954, 0.8498], ["Be", 0.656, 0.764, 0.9242], ["Zr", 0.8984, 0.0132, 0.8775], ["Be", 0.3509, 0.4887, 0.7893], ["O", 0.4844, 0.4798, 0.6711], ["Be", 0.7368, 0.5694, 0.9405], ["Be", 0.6078, 0.606, 0.6874], ["Be", 0.5824, 0.2449, 0.7782], ["Be", 0.5669, 0.6469, 0.7482], ["Be", 0.0722, 0.7514, 0.6881], ["O", 0.1904, 0.2871, 0.6731], ["Be", 0.9184, 0.0213, 0.7377], ["O", 0.0615, 0.4349, 0.841], ["O", 0.3145, 0.9604, 0.9179], ["O", 0.5783, 0.6752, 0.7137], ["O", 0.8059, 0.9012, 0.9125], ["Be", 0.4846, 0.1207, 0.8372], ["O", 0.4808, 0.0048, 0.6694], ["O", 0.363, 0.7193, 0.6732], ["O", 0.1147, 0.2359, 0.8856], ["O", 0.2234, 0.0962, 0.7933], ["O", 0.1658, 0.7107, 0.7134], ["Be", 0.0869, 0.1338, 0.6874], ["O", 0.0177, 0.7832, 0.9128], ["Be", 0.3354, 0.0092, 0.951], ["Be", 0.2712, 0.3488, 0.8917], ["O", 0.8693, 0.1621, 0.8998], ["Be", 0.4739, 0.2935, 0.8808], ["O", 0.7222, 0.6386, 0.8182], ["O", 0.5221, 0.7449, 0.9048], ["O", 0.9484, 0.9424, 0.9598], ["O", 0.6434, 0.6173, 0.9277], ["O", 0.6646, 0.2052, 0.9144], ["O", 0.137, 0.8489, 0.7604], ["O", 0.3791, 0.1617, 0.6711], ["Be", 0.5835, 0.1297, 0.8841], ["Be", 0.4742, 0.308, 0.9502], ["O", 0.1856, 0.8767, 0.6694], ["O", 0.9641, 0.7749, 0.7103], ["O", 0.3245, 0.6826, 0.8608], ["O", 0.8714, 0.157, 0.6699], ["Be", 0.1202, 0.5824, 0.8984], ["Zr", 0.904, 0.5461, 0.7903], ["Be", 0.7108, 0.6545, 0.7829], ["Be", 0.2263, 0.5608, 0.8381], ["Be", 0.1714, 0.1889, 0.8563], ["O", 0.0735, 0.0069, 0.8601], ["Be", 0.721, 0.3434, 0.7026], ["O", 0.5156, 0.3442, 0.9144], ["O", 0.2962, 0.5627, 0.8086], ["O", 0.0784, 0.5867, 0.7688], ["Be", 0.3456, 0.6715, 0.7829], ["O", 0.069, 0.4324, 0.9099], ["O", 0.6031, 0.417, 0.8568], ["Be", 0.2231, 0.8576, 0.7316], ["O", 0.6091, 0.9217, 0.7989], ["O", 0.9913, 0.9519, 0.7556], ["Be", 0.1326, 0.5938, 0.7371], ["O", 0.0333, 0.163, 0.7175], ["O", 0.2492, 0.8778, 0.8646], ["Zr", 0.4163, 0.8076, 0.9301], ["O", 0.6594, 0.8821, 0.6683], ["O", 0.8172, 0.9197, 0.7099], ["Be", 0.2199, 0.6245, 0.6897], ["O", 0.4345, 0.4309, 0.9606], ["O", 0.3484, 0.317, 0.8657], ["Zr", 0.0531, 0.81, 0.8545], ["O", 0.3315, 0.8007, 0.7807], ["O", 0.3645, 0.6442, 0.9594], ["O", 0.1546, 0.8681, 0.9605], ["Be", 0.1272, 0.9842, 0.7708], ["Be", 0.3161, 0.4951, 0.7327], ["Be", 0.6666, 0.3437, 0.924], ["O", 0.1646, 0.3791, 0.9597], ["O", 0.3439, 0.3494, 0.788], ["O", 0.5237, 0.9589, 0.8783], ["O", 0.3705, 0.1577, 0.9617], ["Be", 0.0156, 0.2749, 0.8345], ["O", 0.9874, 0.485, 0.9611], ["Be", 0.4995, 0.4836, 0.9238], ["O", 0.0195, 0.6011, 0.8761], ["Be", 0.7091, 0.9091, 0.7764], ["O", 0.0977, 0.4928, 0.6703], ["Be", 0.383, 0.2173, 0.7901], ["Be", 0.8205, 0.9645, 0.9468], ["O", 0.5773, 0.1976, 0.7142], ["O", 0.7322, 0.3842, 0.7716], ["O", 0.767, 0.6896, 0.6744], ["Be", 0.4433, 0.3769, 0.7515], ["O", 0.5708, 0.9169, 0.7157], ["O", 0.8491, 0.658, 0.7644], ["Be", 0.2043, 0.2218, 0.8008], ["Be", 0.3313, 0.0018, 0.886], ["Be", 0.376, 0.8535, 0.8563], ["O", 0.3962, 0.5905, 0.7604], ["Be", 0.97, 0.8034, 0.7461], ["Be", 0.1714, 0.7607, 0.7839], ["O", 0.6465, 0.3786, 0.9598], ["O", 0.8125, 0.5057, 0.9187], ["Be", 0.3513, 0.368, 0.6886], ["O", 0.5151, 0.2373, 0.8117], ["Be", 0.5345, 0.1754, 0.679], ["Be", 0.3216, 0.4799, 0.9476], ["O", 0.6762, 0.3057, 0.6682], ["O", 0.8728, 0.1406, 0.8412], ["Be", 0.5004, 0.8777, 0.6819]]}, "structure_after_r2scan": {"lattice_angstrom": [[9.567, 5.524, 0.0], [-9.567, 5.524, 0.0], [0.0, 0.0, 44.563]], "sites_fractional": [["Ga", 0.0081, 0.5179, 0.6346], ["Ga", 0.1714, 0.8419, 0.6284], ["Ga", 0.0035, 0.0008, 0.6273], ["Ga", 0.1709, 0.3347, 0.6303], ["Ga", 0.338, 0.675, 0.6313], ["Ga", 0.3432, 0.1705, 0.6297], ["Ga", 0.5023, 0.5005, 0.6289], ["Ga", 0.667, 0.8368, 0.6279], ["Ga", 0.5011, 0.0029, 0.6269], ["Ga", 0.6748, 0.3372, 0.6277], ["Ga", 0.8399, 0.6683, 0.6334], ["Ga", 0.839, 0.1712, 0.6283], ["N", 0.1721, 0.6743, 0.6161], ["N", 0.3369, 0.005, 0.6132], ["N", 0.1732, 0.1687, 0.6156], ["N", 0.3348, 0.5044, 0.6167], ["N", 0.5008, 0.8357, 0.6141], ["N", 0.5057, 0.337, 0.6145], ["N", 0.6696, 0.669, 0.616], ["N", 0.8371, 0.0025, 0.6142], ["N", 0.6712, 0.167, 0.6142], ["N", 0.8385, 0.5042, 0.6154], ["N", 0.9994, 0.8332, 0.6152], ["N", 0.0057, 0.3406, 0.6165], ["Ga", 0.1668, 0.6667, 0.5722], ["Ga", 0.3333, 0.0006, 0.5705], ["Ga", 0.168, 0.1673, 0.5715], ["Ga", 0.3332, 0.5009, 0.5721], ["Ga", 0.4994, 0.833, 0.5709], ["Ga", 0.5006, 0.3336, 0.5711], ["Ga", 0.6678, 0.6668, 0.572], ["Ga", 0.8336, 0.0005, 0.5708], ["Ga", 0.6675, 0.1666, 0.5708], ["Ga", 0.8351, 0.5014, 0.572], ["Ga", 0.9989, 0.832, 0.5715], ["Ga", 0.0012, 0.3355, 0.5724], ["N", 0.0, 0.5, 0.557], ["N", 0.1667, 0.8333, 0.557], ["N", 0.0, 0.0, 0.557], ["N", 0.1667, 0.3333, 0.557], ["N", 0.3333, 0.6667, 0.557], ["N", 0.3333, 0.1667, 0.557], ["N", 0.5, 0.5, 0.557], ["N", 0.6667, 0.8333, 0.557], ["N", 0.5, 0.0, 0.557], ["N", 0.6667, 0.3333, 0.557], ["N", 0.8333, 0.6667, 0.557], ["N", 0.8333, 0.1667, 0.557], ["Ga", 0.0, 0.5, 0.513], ["Ga", 0.1667, 0.8333, 0.513], ["Ga", 0.0, 0.0, 0.513], ["Ga", 0.1667, 0.3333, 0.513], ["Ga", 0.3333, 0.6667, 0.513], ["Ga", 0.3333, 0.1667, 0.513], ["Ga", 0.5, 0.5, 0.513], ["Ga", 0.6667, 0.8333, 0.513], ["Ga", 0.5, 0.0, 0.513], ["Ga", 0.6667, 0.3333, 0.513], ["Ga", 0.8333, 0.6667, 0.513], ["Ga", 0.8333, 0.1667, 0.513], ["N", 0.1667, 0.6667, 0.4987], ["N", 0.3333, 1.0, 0.4987], ["N", 0.1667, 0.1667, 0.4987], ["N", 0.3333, 0.5, 0.4987], ["N", 0.5, 0.8333, 0.4987], ["N", 0.5, 0.3333, 0.4987], ["N", 0.6667, 0.6667, 0.4987], ["N", 0.8333, 1.0, 0.4987], ["N", 0.6667, 0.1667, 0.4987], ["N", 0.8333, 0.5, 0.4987], ["N", 0.0, 0.8333, 0.4987], ["N", 1.0, 0.3333, 0.4987], ["Ga", 0.1667, 0.6667, 0.4548], ["Ga", 0.3333, 1.0, 0.4548], ["Ga", 0.1667, 0.1667, 0.4548], ["Ga", 0.3333, 0.5, 0.4548], ["Ga", 0.5, 0.8333, 0.4548], ["Ga", 0.5, 0.3333, 0.4548], ["Ga", 0.6667, 0.6667, 0.4548], ["Ga", 0.8333, 1.0, 0.4548], ["Ga", 0.6667, 0.1667, 0.4548], ["Ga", 0.8333, 0.5, 0.4548], ["Ga", 0.0, 0.8333, 0.4548], ["Ga", 1.0, 0.3333, 0.4548], ["N", 0.0, 0.5, 0.4404], ["N", 0.1667, 0.8333, 0.4404], ["N", 0.0, 0.0, 0.4404], ["N", 0.1667, 0.3333, 0.4404], ["N", 0.3333, 0.6667, 0.4404], ["N", 0.3333, 0.1667, 0.4404], ["N", 0.5, 0.5, 0.4404], ["N", 0.6667, 0.8333, 0.4404], ["N", 0.5, 0.0, 0.4404], ["N", 0.6667, 0.3333, 0.4404], ["N", 0.8333, 0.6667, 0.4404], ["N", 0.8333, 0.1667, 0.4404], ["Ga", 0.0, 0.5, 0.3965], ["Ga", 0.1667, 0.8333, 0.3965], ["Ga", 0.0, 0.0, 0.3965], ["Ga", 0.1667, 0.3333, 0.3965], ["Ga", 0.3333, 0.6667, 0.3965], ["Ga", 0.3333, 0.1667, 0.3965], ["Ga", 0.5, 0.5, 0.3965], ["Ga", 0.6667, 0.8333, 0.3965], ["Ga", 0.5, 0.0, 0.3965], ["Ga", 0.6667, 0.3333, 0.3965], ["Ga", 0.8333, 0.6667, 0.3965], ["Ga", 0.8333, 0.1667, 0.3965], ["N", 0.1667, 0.6667, 0.3821], ["N", 0.3333, 1.0, 0.3821], ["N", 0.1667, 0.1667, 0.3821], ["N", 0.3333, 0.5, 0.3821], ["N", 0.5, 0.8333, 0.3821], ["N", 0.5, 0.3333, 0.3821], ["N", 0.6667, 0.6667, 0.3821], ["N", 0.8333, 1.0, 0.3821], ["N", 0.6667, 0.1667, 0.3821], ["N", 0.8333, 0.5, 0.3821], ["N", 0.0, 0.8333, 0.3821], ["N", 1.0, 0.3333, 0.3821], ["H", 0.3333, 1.0, 0.3592], ["H", 0.1667, 0.1667, 0.3592], ["H", 0.3333, 0.5, 0.3592], ["H", 0.5, 0.8333, 0.3592], ["H", 0.6667, 0.6667, 0.3592], ["H", 0.6667, 0.1667, 0.3592], ["H", 0.8333, 0.5, 0.3592], ["H", 0.0, 0.8333, 0.3592], ["H", 1.0, 0.3333, 0.3592], ["Ga", 0.9974, 0.4962, 0.0026], ["Ga", 0.1646, 0.8348, 0.0008], ["Ga", 0.9941, 0.9945, 0.9995], ["Ga", 0.1627, 0.3343, 0.9997], ["Ga", 0.3351, 0.6628, 0.0006], ["Ga", 0.3326, 0.1651, 0.0016], ["Ga", 0.494, 0.4929, 0.0005], ["Ga", 0.6618, 0.8309, 0.9976], ["Ga", 0.4947, 0.9954, 0.0017], ["Ga", 0.6627, 0.3332, 1.0], ["Ga", 0.8341, 0.6661, 0.0022], ["Ga", 0.8274, 0.1591, 0.9967], ["N", 0.1674, 0.6665, 0.0134], ["N", 0.3299, 0.9979, 0.0162], ["N", 0.1624, 0.1653, 0.0127], ["N", 0.3305, 0.4964, 0.0156], ["N", 0.499, 0.8304, 0.0148], ["N", 0.4982, 0.3315, 0.016], ["N", 0.6632, 0.6637, 0.0126], ["N", 0.8285, 0.9966, 0.0139], ["N", 0.6647, 0.1655, 0.0126], ["N", 0.8309, 0.4976, 0.0153], ["N", 0.9984, 0.8322, 0.0158], ["N", 0.9924, 0.3259, 0.0141], ["Ga", 0.1676, 0.6675, 0.058], ["Ga", 0.333, 0.9999, 0.059], ["Ga", 0.1658, 0.1665, 0.0575], ["Ga", 0.333, 0.4994, 0.0586], ["Ga", 0.5005, 0.8329, 0.0583], ["Ga", 0.5, 0.3333, 0.0589], ["Ga", 0.6657, 0.6668, 0.0576], ["Ga", 0.8324, 0.9998, 0.0574], ["Ga", 0.6674, 0.1669, 0.0574], ["Ga", 0.8325, 0.4994, 0.0588], ["Ga", 0.0002, 0.8339, 0.0589], ["Ga", 0.9985, 0.331, 0.058], ["N", 0.0, 0.5, 0.0726], ["N", 0.1667, 0.8333, 0.0726], ["N", 0.0, 0.0, 0.0726], ["N", 0.1667, 0.3333, 0.0726], ["N", 0.3333, 0.6667, 0.0726], ["N", 0.3333, 0.1667, 0.0726], ["N", 0.5, 0.5, 0.0726], ["N", 0.6667, 0.8333, 0.0726], ["N", 0.5, 0.0, 0.0726], ["N", 0.6667, 0.3333, 0.0726], ["N", 0.8333, 0.6667, 0.0726], ["N", 0.8333, 0.1667, 0.0726], ["Ga", 0.0, 0.5, 0.1166], ["Ga", 0.1667, 0.8333, 0.1166], ["Ga", 0.0, 0.0, 0.1166], ["Ga", 0.1667, 0.3333, 0.1166], ["Ga", 0.3333, 0.6667, 0.1166], ["Ga", 0.3333, 0.1667, 0.1166], ["Ga", 0.5, 0.5, 0.1166], ["Ga", 0.6667, 0.8333, 0.1166], ["Ga", 0.5, 0.0, 0.1166], ["Ga", 0.6667, 0.3333, 0.1166], ["Ga", 0.8333, 0.6667, 0.1166], ["Ga", 0.8333, 0.1667, 0.1166], ["N", 0.1667, 0.6667, 0.1309], ["N", 0.3333, 1.0, 0.1309], ["N", 0.1667, 0.1667, 0.1309], ["N", 0.3333, 0.5, 0.1309], ["N", 0.5, 0.8333, 0.1309], ["N", 0.5, 0.3333, 0.1309], ["N", 0.6667, 0.6667, 0.1309], ["N", 0.8333, 1.0, 0.1309], ["N", 0.6667, 0.1667, 0.1309], ["N", 0.8333, 0.5, 0.1309], ["N", 0.0, 0.8333, 0.1309], ["N", 1.0, 0.3333, 0.1309], ["Ga", 0.1667, 0.6667, 0.1748], ["Ga", 0.3333, 1.0, 0.1748], ["Ga", 0.1667, 0.1667, 0.1748], ["Ga", 0.3333, 0.5, 0.1748], ["Ga", 0.5, 0.8333, 0.1748], ["Ga", 0.5, 0.3333, 0.1748], ["Ga", 0.6667, 0.6667, 0.1748], ["Ga", 0.8333, 1.0, 0.1748], ["Ga", 0.6667, 0.1667, 0.1748], ["Ga", 0.8333, 0.5, 0.1748], ["Ga", 0.0, 0.8333, 0.1748], ["Ga", 1.0, 0.3333, 0.1748], ["N", 0.0, 0.5, 0.1892], ["N", 0.1667, 0.8333, 0.1892], ["N", 0.0, 0.0, 0.1892], ["N", 0.1667, 0.3333, 0.1892], ["N", 0.3333, 0.6667, 0.1892], ["N", 0.3333, 0.1667, 0.1892], ["N", 0.5, 0.5, 0.1892], ["N", 0.6667, 0.8333, 0.1892], ["N", 0.5, 0.0, 0.1892], ["N", 0.6667, 0.3333, 0.1892], ["N", 0.8333, 0.6667, 0.1892], ["N", 0.8333, 0.1667, 0.1892], ["Ga", 0.0, 0.5, 0.2331], ["Ga", 0.1667, 0.8333, 0.2331], ["Ga", 0.0, 0.0, 0.2331], ["Ga", 0.1667, 0.3333, 0.2331], ["Ga", 0.3333, 0.6667, 0.2331], ["Ga", 0.3333, 0.1667, 0.2331], ["Ga", 0.5, 0.5, 0.2331], ["Ga", 0.6667, 0.8333, 0.2331], ["Ga", 0.5, 0.0, 0.2331], ["Ga", 0.6667, 0.3333, 0.2331], ["Ga", 0.8333, 0.6667, 0.2331], ["Ga", 0.8333, 0.1667, 0.2331], ["N", 0.1667, 0.6667, 0.2475], ["N", 0.3333, 1.0, 0.2475], ["N", 0.1667, 0.1667, 0.2475], ["N", 0.3333, 0.5, 0.2475], ["N", 0.5, 0.8333, 0.2475], ["N", 0.5, 0.3333, 0.2475], ["N", 0.6667, 0.6667, 0.2475], ["N", 0.8333, 1.0, 0.2475], ["N", 0.6667, 0.1667, 0.2475], ["N", 0.8333, 0.5, 0.2475], ["N", 0.0, 0.8333, 0.2475], ["N", 1.0, 0.3333, 0.2475], ["H", 0.3333, 1.0, 0.2704], ["H", 0.1667, 0.1667, 0.2704], ["H", 0.3333, 0.5, 0.2704], ["H", 0.5, 0.8333, 0.2704], ["H", 0.6667, 0.6667, 0.2704], ["H", 0.6667, 0.1667, 0.2704], ["H", 0.8333, 0.5, 0.2704], ["H", 0.0, 0.8333, 0.2704], ["H", 1.0, 0.3333, 0.2704], ["Be", 0.8506, 0.6253, 0.6928], ["O", 0.8437, 0.3031, 0.7177], ["Be", 0.9701, 0.4997, 0.8507], ["Be", 0.4799, 0.9511, 0.7912], ["O", 0.6622, 0.8523, 0.9565], ["Be", 0.9011, 0.548, 0.9477], ["Be", 0.0013, 0.8436, 0.9469], ["O", 0.7581, 0.4978, 0.7133], ["Be", 0.7811, 0.1741, 0.9248], ["Be", 0.7597, 0.5746, 0.8447], ["O", 0.4546, 0.9829, 0.8251], ["Be", 0.6739, 0.728, 0.84], ["O", 0.3601, 0.3935, 0.723], ["Be", 0.078, 0.4388, 0.9446], ["Be", 0.6543, 0.8396, 0.7061], ["O", 0.2149, 0.7122, 0.9196], ["O", 0.9846, 0.9965, 0.6698], ["O", 0.4559, 0.2457, 0.7568], ["Be", 0.1727, 0.8299, 0.9244], ["O", 0.5657, 0.0988, 0.7699], ["O", 0.3252, 0.006, 0.7182], ["O", 0.0735, 0.7411, 0.8132], ["Zr", 0.6844, 0.1076, 0.7355], ["O", 0.959, 0.6333, 0.6668], ["O", 0.8599, 0.6938, 0.8668], ["Be", 0.4416, 0.1428, 0.7315], ["Be", 0.0248, 0.2984, 0.8976], ["O", 0.6838, 0.7726, 0.7686], ["Zr", 0.0143, 0.3254, 0.6982], ["Be", 0.8265, 0.0045, 0.678], ["O", 0.823, 0.128, 0.9552], ["O", 0.8348, 0.4767, 0.8322], ["O", 0.1403, 0.254, 0.8257], ["O", 0.45, 0.1543, 0.8716], ["Be", 0.3246, 0.0057, 0.682], ["O", 0.8752, 0.6705, 0.9607], ["O", 0.3584, 0.4747, 0.913], ["O", 0.4448, 0.9605, 0.9619], ["Be", 0.6662, 0.3456, 0.8362], ["O", 0.7402, 0.8853, 0.8503], ["Be", 0.9192, 0.6466, 0.8947], ["Be", 0.4939, 0.4691, 0.8533], ["O", 0.8114, 0.054, 0.7575], ["O", 0.5941, 0.5237, 0.7579], ["O", 0.1909, 0.5084, 0.7214], ["O", 0.5287, 0.6204, 0.854], ["Zr", 0.6696, 0.0249, 0.8379], ["Be", 0.8901, 0.8486, 0.6919], ["Be", 0.4598, 0.6869, 0.8736], ["Be", 0.7221, 0.5073, 0.7466], ["O", 0.6645, 0.2103, 0.848], ["Be", 0.6591, 0.7782, 0.9228], ["Zr", 0.9052, 0.0258, 0.8769], ["Be", 0.3581, 0.5001, 0.7882], ["O", 0.488, 0.4844, 0.6706], ["Be", 0.7599, 0.6082, 0.9348], ["Be", 0.6111, 0.6111, 0.6869], ["Be", 0.5891, 0.2542, 0.7776], ["Be", 0.5735, 0.6549, 0.7473], ["Be", 0.0752, 0.7572, 0.6876], ["O", 0.1936, 0.2922, 0.6727], ["Be", 0.9223, 0.0288, 0.7373], ["O", 0.0713, 0.4504, 0.8397], ["O", 0.3169, 0.9728, 0.9174], ["O", 0.5807, 0.6814, 0.7128], ["O", 0.8097, 0.9129, 0.912], ["Be", 0.4937, 0.1345, 0.8359], ["O", 0.4839, 0.0094, 0.669], ["O", 0.3654, 0.724, 0.6727], ["O", 0.1226, 0.2493, 0.8844], ["O", 0.2284, 0.1057, 0.7925], ["O", 0.1703, 0.7183, 0.7128], ["Be", 0.0886, 0.1395, 0.6869], ["O", 0.0226, 0.7944, 0.9125], ["Be", 0.3378, 0.0173, 0.9506], ["Be", 0.2789, 0.3597, 0.8912], ["O", 0.878, 0.1746, 0.8995], ["Be", 0.4822, 0.3054, 0.8804], ["O", 0.7299, 0.6536, 0.8176], ["O", 0.525, 0.7595, 0.9041], ["O", 0.9531, 0.9507, 0.9593], ["O", 0.6471, 0.6312, 0.9249], ["O", 0.6741, 0.2171, 0.9128], ["O", 0.1412, 0.8571, 0.7598], ["O", 0.3839, 0.1663, 0.6704], ["Be", 0.5944, 0.1431, 0.8824], ["Be", 0.4813, 0.3136, 0.9504], ["O", 0.1881, 0.8822, 0.6688], ["O", 0.9677, 0.782, 0.7099], ["O", 0.3359, 0.7006, 0.8588], ["O", 0.8756, 0.1629, 0.6697], ["Be", 0.1237, 0.5918, 0.8984], ["Zr", 0.9113, 0.5553, 0.7891], ["Be", 0.7195, 0.667, 0.7823], ["Be", 0.2365, 0.5769, 0.8368], ["Be", 0.1778, 0.2004, 0.8553], ["O", 0.0808, 0.0206, 0.859], ["Be", 0.7248, 0.3498, 0.702], ["O", 0.5223, 0.3541, 0.9143], ["O", 0.307, 0.576, 0.8077], ["O", 0.0861, 0.5954, 0.7681], ["Be", 0.3577, 0.686, 0.7821], ["O", 0.0762, 0.4435, 0.9099], ["O", 0.6131, 0.432, 0.8562], ["Be", 0.2268, 0.8649, 0.7311], ["O", 0.6129, 0.925, 0.7984], ["O", 0.9955, 0.9597, 0.7552], ["Be", 0.1402, 0.603, 0.7365], ["O", 0.0366, 0.1693, 0.717], ["O", 0.2586, 0.893, 0.8638], ["Zr", 0.4179, 0.8115, 0.9312], ["O", 0.6628, 0.8888, 0.6679], ["O", 0.8201, 0.9262, 0.7096], ["Be", 0.2228, 0.629, 0.6892], ["O", 0.4439, 0.4402, 0.9605], ["O", 0.3579, 0.3307, 0.8652], ["Zr", 0.0636, 0.8256, 0.853], ["O", 0.3393, 0.8126, 0.7794], ["O", 0.3647, 0.6479, 0.9595], ["O", 0.1588, 0.8755, 0.9603], ["Be", 0.1314, 0.9918, 0.7704], ["Be", 0.3242, 0.5063, 0.7318], ["Be", 0.6696, 0.3503, 0.9242], ["O", 0.1675, 0.3849, 0.9597], ["O", 0.3477, 0.359, 0.7858], ["O", 0.5373, 0.975, 0.8761], ["O", 0.3686, 0.1641, 0.9613], ["Be", 0.026, 0.2897, 0.8339], ["O", 0.9852, 0.4878, 0.9608], ["Be", 0.505, 0.4921, 0.9239], ["O", 0.0277, 0.6123, 0.8755], ["Be", 0.7148, 0.9174, 0.7758], ["O", 0.1001, 0.4971, 0.6698], ["Be", 0.3881, 0.2251, 0.7892], ["Be", 0.8244, 0.9726, 0.9465], ["O", 0.5798, 0.2035, 0.7136], ["O", 0.7384, 0.3939, 0.7709], ["O", 0.77, 0.6958, 0.6741], ["Be", 0.4459, 0.3848, 0.7514], ["O", 0.5733, 0.9227, 0.7155], ["O", 0.8548, 0.6672, 0.7639], ["Be", 0.2099, 0.2326, 0.7994], ["Be", 0.3393, 0.0155, 0.8855], ["Be", 0.3866, 0.8702, 0.8549], ["O", 0.404, 0.6021, 0.7594], ["Be", 0.9743, 0.8115, 0.7456], ["Be", 0.1789, 0.7706, 0.7833], ["O", 0.6472, 0.3663, 0.9599], ["O", 0.8168, 0.5191, 0.9176], ["Be", 0.3541, 0.3745, 0.6881], ["O", 0.5202, 0.2505, 0.8107], ["Be", 0.5387, 0.1797, 0.6783], ["Be", 0.325, 0.4835, 0.9477], ["O", 0.6812, 0.3095, 0.6677], ["O", 0.8828, 0.1552, 0.8405], ["Be", 0.5026, 0.8823, 0.6817]]}, "definitions": "The barrier for holes is the channel's valence edge less the insulator's, and that for electrons is the insulator's conduction edge less the channel's. By our own rule, the glass's valence edge passes over one filled level for every 20 anions, which in oxides usually puts it 0.2 to 0.7 eV under the highest, and with nitrogen can put it further. Its conduction edge passes over up to as many empty levels that are spread over fewer than ten atoms.", "run_times": ["r²SCAN and HSE06 on the channel's crystal (4 atoms): 11 s on 16 vCPUs (Intel Xeon).", "melt, quench and vibrations of the glass with PET-MAD, 6 runs (141 atoms): 2,813 to 4,764 s each on 4 vCPUs (AMD EPYC).", "r²SCAN relaxation of the glass in the DFT code, 6 runs (141 atoms): 96 to 371 s each on 16 vCPUs (AMD EPYC, Intel Xeon).", "levels of the glass in the DFT code, once with HSE06 and twice with dielectric-dependent PBE0, 6 runs (141 atoms): 132 to 295 s each on 16 vCPUs (AMD EPYC, Intel Xeon).", "melt and quench of the insulator on the channel with PET-MAD, 10 runs (324 atoms): 792 to 4,879 s each on 16 vCPUs (AMD EPYC, Intel Xeon).", "r²SCAN relaxation of the stack in the DFT code, 10 runs (414 atoms): 320 to 986 s each on 16 vCPUs (AMD EPYC, Intel Xeon)."]}